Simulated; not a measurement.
{"formula": "Ag3Sn2Si3P6", "space_group": "I-43m", "property": "point defect", "of": {"defect": "Ge on P's site"}, "method": {"name": "r²SCAN supercell at one k-point, searched from several starting structures in PBEsol, corrected for its size, and set against HSE06's band edges", "program": "VASP 6.6.1, with our DFT code for the band edges and the permittivity, and pydefect 0.10.1 for the correction", "known_error": "Twenty-four acceptors' levels were 0.26 eV from measured ones on average, and mostly too deep; formation energies were 0.5 eV off for Schottky and Frenkel pairs, nearly all in halides, and a like calculation of neutral oxygen vacancies was 0.8 eV off."}, "notes": ["Charges from +1 to −1 were calculated, in a supercell of 56 atoms whose images lie 10.4 Å apart. There, at one mean-value k-point, away from Γ, VASP relaxed eight defect structures with PBEsol, and then, with r²SCAN, the best at each charge that the defect held. A relaxation stops, often at its first step in the second functional, once it is predicted to gain under 4 meV more in the first or 8 meV in the second, and that gain is counted. One that runs out of steps may have up to 50 meV left. The size correction (after Kumagai and Oba) uses a static permittivity of 19.6, from our DFT code's perturbation theory with r²SCAN. That functional gives this crystal a direct gap of only 0.40 eV, so the permittivity is a rough one, from a coarse k-mesh that avoids the points of high symmetry.", "Only the nearest neighbours are listed, so longer bonds may be left out."], "caution": "The crystal's structure or ground state is in some doubt; see the notes after the results.", "structure": {"cell": {"a": 10.407}, "sites": [["Ag", "12e", 0.1966, 0, 0], ["Sn", "8c", 0.2053, 0.2053, 0.2053], ["Si", "12d", 0.25, 0.5, 0], ["P", "24g", 0.1257, 0.1257, 0.6266]], "relaxed_in": "r²SCAN", "starting_structure": "a measured one from the Crystallography Open Database"}, "values": {"host_band_gap_eV": 0.51, "stable_charges": [0, -1], "transition_levels": [{"charges": "0/-1", "above_valence_band_eV": 0.02, "below_conduction_band_eV": 0.49, "kind": "shallow acceptor"}], "formation_energy_with_fermi_level_at_valence_band_top_eV": {"0": 0.15, "-1": 0.18}, "formation_energy_with_fermi_level_in_mid_gap_eV": -0.08, "growth_for_these_energies": {"favours_the_defect": "most", "chemical_potentials_from_elements_at_0_K_eV": {"Ge": 0.0, "P": -0.39}, "in_equilibrium_with": ["elemental Ag", "elemental Ge", "elemental Si", "elemental Sn"]}}, "ground_state": {"method": "r²SCAN", "program": "our DFT code", "energy_above_hull_meV_per_atom": 0, "magnetic_order": "none"}, "notes_on_the_results": {"notes": ["Aligned by the mean electrostatic potential, HSE06's valence-band top lies 0.08 eV below r²SCAN's, and its conduction-band bottom 0.06 eV above r²SCAN's, whose gap is 0.36 eV with the supercell's settings. These values leave out spin–orbit coupling, which hardly changes the ground state's gap. Unless it is said below, a deep level stays put while those edges move, so its depth changes by that edge's shift.", "The level (0/−1) is shallow: no deeper state of its hole was found by a search that began in PBEsol, and a hydrogen-like model with a calculated band mass of 0.67 free-electron masses binds it by roughly 0.024 eV.", "At a charge of −1, it has 2 Si at 2.38 Å, 1 Ag at 2.61 Å and 1 Sn at 2.65 Å, where P had 2 Si at 2.26 Å, 1 Ag at 2.61 Å and 1 Sn at 2.62 Å.", "With the Fermi level less than 0.33 eV below the conduction-band bottom its energy is below zero, so it would form until it had pushed the Fermi level back.", "The remaining notes are on the crystal's structure and ground state.", "In r²SCAN, a gap as narrow as this crystal's is often half the real one, or less."]}, "run_times": {"this_property": ["Our DFT code, r²SCAN single point (28 atoms, 3×3×3 k-mesh): 10 s on 4 vCPUs (Intel Xeon 6975P-C).", "Our DFT code, HSE06 single point with band energies (28 atoms, 3×3×3 k-mesh, bands at 2 k-points): 2.4 min on 16 vCPUs (AMD EPYC).", "Our DFT code, r²SCAN single point with band energies (28 atoms, 32 k-points, bands at 4 k-points): 20 s on 4 vCPUs (AMD EPYC 9R45).", "Our DFT code, r²SCAN DFPT permittivity and Born charges with their ground state (28 atoms, 3×3×3 k-mesh): 5.4 min on 16 vCPUs (AMD EPYC).", "Our DFT code, r²SCAN DFPT Γ-point phonons with their ground state (28 atoms, 3×3×3 k-mesh): 3.0 min on one H100 GPU.", "pydefect, finite-size charge corrections, 7 runs: 2 to 3 s each on 4 vCPUs (AMD EPYC), summing to 19 s.", "Its runs, timed or not, include those on the perfect crystal, and any on an element, but not those behind its hull of competing phases."]}}